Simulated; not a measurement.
{"formula": "Y2ZrS5", "space_group": "Cmcm", "property": "band gap under pressure", "method": {"name": "r²SCAN+rVV10, from cells of slightly less and more volume with the shape and atoms relaxed, at 0 K", "program": "dft", "known_error": "In our tests of r²SCAN on nine mostly stiff crystals without moments, the gap's dE/d ln V was on average 1.0 eV from the measured one and its dE/dP 7 meV per GPa, though a soft crystal's error per GPa can be many times that."}, "notes": ["The remaining notes are on the crystal's structure and ground state.", "The gap in r²SCAN+rVV10 is typically 20 to 30% too narrow, by our tests."], "caution": "Some of these results are doubtful; see the notes after them.", "structure": {"cell": {"a": 5.204, "b": 12.984, "c": 12.7}, "sites": [["Y", "8f", 0, 0.1458, 0.0612], ["Zr", "4c", 0, 0.8064, 0.25], ["S", "4c", 0, 0.262, 0.25], ["S", "8f", 0, 0.0493, 0.6235], ["S", "8f", 0, 0.3115, 0.5814]], "relaxed_in": "r²SCAN+rVV10", "starting_structure": "a calculated one from the Alexandria database"}, "values": {"gap_slope_with_pressure_meV_per_GPa": null, "gap_slope_with_log_volume_eV": null, "least_direct_gap_slope_with_log_volume_eV": 2.5, "hydrostatic_bulk_modulus_GPa": 59.9}, "ground_state": {"method": "r²SCAN+rVV10", "program": "dft", "energy_above_hull_meV_per_atom": 120, "band_gap_eV": 1.97, "magnetic_order": "none"}, "notes_on_the_results": {"notes": ["With 2% less and more volume (steps of 0.02 in ln V), and the shape and atoms relaxed, the pressure changes by +1.22 and −1.18 GPa, which is a bulk modulus of 59.9 GPa. Each 1% of volume changes a by 0.11%, b by 0.56% and c by 0.33%.", "The r²SCAN+rVV10 gap changes by −82 meV when squeezed and by +70 meV when stretched. Those make no single slope. The squeezed side alone gives a dE/d ln V of 4.09 eV and the stretched side 3.52, and neither counts as a result.", "The least direct gap changes by −52 meV when squeezed and by +48 meV when stretched, so its dE/d ln V is 2.50 eV and its dE/dP is −41.7 meV per GPa.", "Its elastic constants didn't settle whether the structure is mechanically stable, and these results are for it with its symmetry kept.", "The remaining notes are on the crystal's structure and ground state.", "The crystal lies 120 meV per atom above another structure of this formula, one from the Materials Project in space group Pnma."]}, "run_times": {"this_property": ["r²SCAN+rVV10 relaxation in a fixed cell, 8 runs (16 atoms, 80 k-points): from 8 s (2 steps) to 22 s (6 steps) on 16 vCPUs, summing to 1.8 min.", "r²SCAN+rVV10 single point with band energies, 3 runs (16 atoms, 24 k-points, bands at 23 k-points): 5 to 18 s each on 16 vCPUs, summing to 32 s.", "Together these used 37 vCPU-minutes."]}}